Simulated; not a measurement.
{"material": "ZrO2 with Al on 3.12% of the cation sites and Ta on 3.12% of the cation sites, stress-free", "series": ["Fluorite oxides with 1 Al on cation sites and 1 Ta on cation sites, in a cell of 32 formula units, stress-free: the host changes", "ZrO2 with 1 X on cation sites and 1 Ta on cation sites, in a cell of 32 formula units, stress-free: the element X changes", "ZrO2 with 1 Al on cation sites and 1 X on cation sites, in a cell of 32 formula units, stress-free: the element X changes", "ZrO2 with n Al on cation sites and n Ta on cation sites, in a cell of 32 formula units, stress-free: the number n changes"], "method": "Plane-wave PAW DFT in our DFT code, with static nuclei, in a neutral periodic cell of 32 formula units, Zr30AlTaO64. Structures were searched with the learned potential PET-MAD, which also proposed the steps, and relaxed on r²SCAN+rVV10's forces at the k-point (¼, ¼, ¼). Values in r²SCAN, PBEsol and LDA are each relaxed again in that functional, on its own lattice, and HSE06's are single points on the r²SCAN+rVV10 structures. Energies, gaps and charges are taken on four k-points that include Γ, after a search for lower electronic states, which also tries spin in the main method, and in the others if the gap is narrow. A gap is between the last filled and the first empty level there, a defect's included. The smooth cutoff is centred at 570 eV, or 510 eV in HSE06. The cell's edges are free and its angles held. The polar phase's long axis is a, its polar and spacer layers alternate along b, and its polar axis is c. Space groups are those of the pure oxides. The starting state was tested for a plateau by relaxing its atoms further, towards 0.001 eV/Å, and then its cell if they moved, and any fall of over 0.5 meV per formula unit was kept. The reversed states and any minimum on a route weren't tested so. The cations are in one fixed quasi-random arrangement. Coordinations are Hoppe's effective ones, with their weighted bond lengths. The dopants' and vacancies' sites aren't searched again in the reversed state, so it can differ in energy. Uniform reversal is a climbing elastic band on which the rows of anions along c are held in step, as is the ions' net shift along a and b. The atoms are otherwise free. A barrier is its top over the starting state. That top wasn't tested for a second unstable direction, so a lower way may lie beside it. The polarisation is half the charge that a reversal moves along c, by Berry phases. Those phases, and the images' and the reversed state's energies, are at (¼, ¼, ¼). The steepest slope is the field along c at which the band's own path would run downhill throughout. Nothing is relaxed in a field, so it only estimates the intrinsic coercive field. Real films switch by nuclei and moving walls, at lower fields. The free path holds no atoms, and its barrier depends on the cell's size. It was searched with PET-MAD, on which its way between the saddles rests. The other methods have only the saddle that is highest in the main one.", "known_errors": ["The checks against measurements give mean differences, for r²SCAN+rVV10 unless another method is named. Our marks were set beforehand. A value's is in brackets, and changes between compositions or stresses have to be within 50% of their size, with 80% going the right way.", "The polarisation by the tetragonal route, against spontaneous ones inferred from Y-doped HfO2 films: 12% off on 3 values (mark 20%). This met our marks.", "That polarisation, against √3 times the remanent one of (111) HfO2 films with Ce, Y or Zr: 2.1 times as large on 5 values (mark 20%); the changes are 46% off; 2 of 2 go the right way. This missed our marks. A remanent value counts only the part of a film that is polar and switches.", "The steepest slope of a uniform reversal's energy against its polarisation, on the route where it's least, against the coercive fields along c of (111) HfO2 films with Ce, Y or Zr: 7.7 times as large on 5 values (mark 50%). This missed our marks. Films switch by nuclei and moving walls.", "Barriers have no measured values. Other dopants weren't checked, nor the effects of vacancies or strain.", "VASP's r²SCAN+rVV10 differs by 4% on 22 barriers (of 74 meV per formula unit on average).", "In undoped crystals, on 24 barriers (of 106 meV per formula unit on average), the differences from the RPA are 5% for r²SCAN+rVV10, 7% for r²SCAN, 5% for PBEsol, 9% for LDA and 12% for HSE06.", "The free path is searched twice, the second time harder, and the lower sound one is kept. ", "Our DFT code warns that the Berry phases' mesh is coarse, but 2×2×4 k-points changed 15 polarisations by 0.3% at most.", "Another quasi-random arrangement of the dopants changed 48 uniform barriers by 11% on average, and 37 meV per formula unit at most."], "doubts": ["Some of these results are doubtful; see the notes after them."], "starting_state": {"r²SCAN+rVV10": {"a_b_c_A": [5.269, 5.042, 5.069], "volume_per_cation_site_A3": 33.67, "by_element": {"Al": {"coordination": 5.6, "bond_A": 1.968, "bader_charge_e": 2.6}, "Zr": {"coordination": 6.7, "bond_A": 2.142, "bader_charge_e": 2.69}, "Ta": {"coordination": 6.5, "bond_A": 2.041, "bader_charge_e": 3.04}, "O": {"coordination": 3.3, "bond_A": 2.131, "bader_charge_e": -1.35}}, "mean_anion_shifts_from_fluorite_A": {"tetragonal_along_a": 0.368, "polar_along_c": 0.27, "antipolar_along_c": 0.276}}, "gap_eV": {"r²SCAN+rVV10": 4.06, "HSE06": 5.19}}, "uniform_reversal": {"by the tetragonal structure": {"motion": "The threefold oxygens go back through their fluorite sites, and the same layers end polar.", "barrier_meV_per_formula_unit": {"r²SCAN+rVV10": 30.7, "r²SCAN": 29.2, "PBEsol": 31.7, "LDA": 30.4, "HSE06": 28.7}, "polarisation_uC_per_cm2": {"r²SCAN+rVV10": 50.9, "r²SCAN": 48.5, "PBEsol": 51.8, "LDA": 54.3}, "steepest_slope_as_a_field_there_and_back_MV_per_cm": {"r²SCAN+rVV10": [7.9, 9.2], "r²SCAN": [6.9, 8.9], "PBEsol": [8.2, 9.5], "LDA": [8.9, 9.6]}, "reversed_state's_energy_meV_per_formula_unit": {"r²SCAN+rVV10": 0.0, "r²SCAN": 0.0, "PBEsol": 0.0, "LDA": 0.2}, "r²SCAN+rVV10": {"tetragonal_minimum": "yes", "anions'_mean_travel_against_the_cations_A": 0.543, "effective_charge_of_an_anion_over_that_travel_e": -1.97, "images": {"charge_switched_uC_per_cm2": [0.0, 6.8, 13.2, 19.7, 24.9, 36.2, 48.0, 63.1, 75.5, 81.0, 87.7, 94.5, 101.7], "energy_meV_per_formula_unit": [0.0, 5.2, 15.6, 23.1, 24.9, 18.2, 12.0, 21.6, 30.8, 28.4, 19.2, 6.5, 0.0], "largest_force_left_eV_per_A": 0.04}}, "top": {"r²SCAN+rVV10": {"a_b_c_A": [5.253, 5.074, 5.08], "volume_per_cation_site_A3": 33.85, "by_element": {"Al": {"coordination": 4.1, "bond_A": 1.854, "bader_charge_e": 2.59}, "Zr": {"coordination": 6.3, "bond_A": 2.131, "bader_charge_e": 2.69}, "Ta": {"coordination": 5.4, "bond_A": 1.996, "bader_charge_e": 3.02}, "O": {"coordination": 3.1, "bond_A": 2.115, "bader_charge_e": -1.35}}, "mean_anion_shifts_from_fluorite_A": {"tetragonal_along_a": 0.33, "polar_along_c": -0.126, "antipolar_along_c": -0.105}}, "gap_eV": {"r²SCAN+rVV10": 4.32, "HSE06": 5.46}}}, "with the layers changing roles": {"motion": "The spacer layers turn polar as the polar ones turn into spacers. Halfway is the Pbcn structure, or the tetragonal one where the antipolar shift vanishes.", "barrier_meV_per_formula_unit": {"r²SCAN+rVV10": 79.8, "r²SCAN": 52.5, "PBEsol": 81.4, "HSE06": 36.2}, "HSE06_along_the_band": {"about": "The r²SCAN+rVV10 top is image 6, where the start is 0. HSE06 was run on each inner image whose r²SCAN+rVV10 energy over the start is positive and exceeds 80% of HSE06's at that top, and its highest counts as its top. Its own path wasn't relaxed.", "energy_by_image_meV_per_formula_unit": {"2": 22.8, "3": 36.2, "4": 35.3, "5": 25.9, "6": 26.9, "7": 24.0, "8": 32.9, "9": 32.9, "10": 19.4}}, "another_way": "In r²SCAN+rVV10 this band keeps an antipolar shift halfway, as the Pbcn structure does. A second band to the same state, begun by the tetragonal structure, has a barrier of 31.5 meV per formula unit. So this route's other values aren't for the lowest way to that state.", "polarisation_uC_per_cm2": {"r²SCAN+rVV10": 50.6, "r²SCAN": 48.1, "PBEsol": 51.6, "LDA": 54.1}, "steepest_slope_as_a_field_there_and_back_MV_per_cm": {"r²SCAN": [9.5, 9.7], "PBEsol": [12.6, 12.6]}, "reversed_state's_energy_meV_per_formula_unit": {"r²SCAN+rVV10": -2.1, "r²SCAN": -2.2, "PBEsol": -1.9, "LDA": -1.8}, "no_field": "In r²SCAN+rVV10 and LDA the band takes another way, or is too irregular for one.", "antipolar_shift_near_halfway_A": {"r²SCAN+rVV10": 0.33, "r²SCAN": 0.35, "PBEsol": 0.32, "LDA": 0.01}, "r²SCAN+rVV10": {"anions'_mean_travel_against_the_cations_A": 0.54, "effective_charge_of_an_anion_over_that_travel_e": -1.97, "images": {"charge_switched_uC_per_cm2": [0.0, 10.8, 22.9, 33.7, 42.7, 50.9, 47.5, 49.4, 58.7, 68.5, 79.0, 90.5, 101.1], "energy_meV_per_formula_unit": [0.0, 10.9, 38.9, 65.7, 78.1, 79.5, 80.0, 79.8, 77.5, 63.0, 36.5, 8.9, -2.1], "largest_force_left_eV_per_A": 0.03}}, "top": {"r²SCAN+rVV10": {"a_b_c_A": [5.594, 5.002, 5.158], "volume_per_cation_site_A3": 36.08, "by_element": {"Al": {"coordination": 5.8, "bond_A": 1.949, "bader_charge_e": 2.6}, "Zr": {"coordination": 5.7, "bond_A": 2.094, "bader_charge_e": 2.7}, "Ta": {"coordination": 5.7, "bond_A": 1.982, "bader_charge_e": 3.05}, "O": {"coordination": 2.8, "bond_A": 2.083, "bader_charge_e": -1.35}}, "mean_anion_shifts_from_fluorite_A": {"tetragonal_along_a": 0.522, "polar_along_c": 0.02, "antipolar_along_c": 0.331}}, "gap_eV": {"r²SCAN+rVV10": 4.63, "HSE06": 5.76}}}, "across the cation planes": {"motion": "The threefold oxygens go on through a plane of cations, by the Pbcm structure. That moves charge the opposite way to the other two routes.", "barrier_meV_per_formula_unit": {"r²SCAN+rVV10": 127.6, "r²SCAN": 141.5, "PBEsol": 131.9, "LDA": 127.0, "HSE06": 162.3}, "polarisation_uC_per_cm2": {"r²SCAN+rVV10": 70.1, "r²SCAN": 71.8, "PBEsol": 69.6, "LDA": 69.0}, "steepest_slope_as_a_field_there_and_back_MV_per_cm": {"r²SCAN+rVV10": [12.6, 12.8], "r²SCAN": [13.6, 13.7], "PBEsol": [13.0, 13.1], "LDA": [13.1, 13.3]}, "reversed_state's_energy_meV_per_formula_unit": {"r²SCAN+rVV10": -2.0, "r²SCAN": -2.1, "PBEsol": -1.7, "LDA": -1.7}, "r²SCAN+rVV10": {"anions'_mean_travel_against_the_cations_A": 0.728, "effective_charge_of_an_anion_over_that_travel_e": -2.02, "images": {"charge_switched_uC_per_cm2": [0.0, 8.6, 20.6, 35.6, 52.2, 69.4, 88.4, 105.9, 120.5, 131.8, 140.1], "energy_meV_per_formula_unit": [0.0, 7.7, 37.2, 74.9, 112.1, 127.7, 109.7, 70.0, 33.2, 5.2, -2.0], "largest_force_left_eV_per_A": 0.04}}, "top": {"r²SCAN+rVV10": {"a_b_c_A": [5.277, 4.987, 4.98], "volume_per_cation_site_A3": 32.76, "by_element": {"Al": {"coordination": 5.6, "bond_A": 1.973, "bader_charge_e": 2.6}, "Zr": {"coordination": 6.1, "bond_A": 2.127, "bader_charge_e": 2.67}, "Ta": {"coordination": 5.8, "bond_A": 2.002, "bader_charge_e": 3.02}, "O": {"coordination": 3.0, "bond_A": 2.103, "bader_charge_e": -1.34}}, "mean_anion_shifts_from_fluorite_A": {"tetragonal_along_a": 0.367, "polar_along_c": 0.619, "antipolar_along_c": 0.619}}, "gap_eV": {"r²SCAN+rVV10": 4.1, "HSE06": 5.19}}}}, "easiest_uniform_route": {"r²SCAN+rVV10": "by the tetragonal structure or with the layers changing roles (within 2 meV)", "note": "r²SCAN+rVV10 counts the second band with the layers changing roles. The other methods have only the first bands."}, "lowest_free_path_found": {"search": "PET-MAD relaxed 14 paths, towards 3 reversed states. The one that was kept, by its r²SCAN+rVV10 top, began as the route with the layers changing roles, taken as a moving front. It has 2 high summits in PET-MAD, of which r²SCAN+rVV10 refined 1. No path began from the second, lower band with the layers changing roles, which might have led to a lower one.", "barrier_meV_per_formula_unit": {"r²SCAN+rVV10": 21.9, "r²SCAN": 19.3, "PBEsol": 23.8, "LDA": 20.4, "HSE06": 21.2}, "r²SCAN+rVV10": {"barrier_eV_per_cell": 0.7, "barrier_over_the_lowest_uniform_one": 0.71, "rows_of_oxygen_at_the_top": {"under a fifth of the way": 2, "on their way": 6, "over four fifths of the way": 8}}, "top": {"r²SCAN+rVV10": {"a_b_c_A": [5.243, 5.073, 5.081], "volume_per_cation_site_A3": 33.78, "by_element": {"Al": {"coordination": 4.0, "bond_A": 1.834, "bader_charge_e": 2.58}, "Zr": {"coordination": 6.3, "bond_A": 2.133, "bader_charge_e": 2.69}, "Ta": {"coordination": 5.9, "bond_A": 2.007, "bader_charge_e": 3.04}, "O": {"coordination": 3.1, "bond_A": 2.115, "bader_charge_e": -1.35}}, "mean_anion_shifts_from_fluorite_A": {"tetragonal_along_a": 0.325, "polar_along_c": -0.12, "antipolar_along_c": 0.096}}, "gap_eV": {"r²SCAN+rVV10": 4.39, "HSE06": 5.53}}}, "changes": {"from": "ZrO2, stress-free", "the barrier to uniform reversal by the tetragonal structure, in meV per formula unit": {"r²SCAN+rVV10": -11.5, "r²SCAN": -11.6, "PBEsol": -9.8, "LDA": -8.6, "HSE06": -12.4, "methods_agree_on_the_sign": "yes"}, "the barrier to uniform reversal with the layers changing roles, in meV per formula unit": {"r²SCAN+rVV10": -29.3, "r²SCAN": -26.7, "PBEsol": -26.6, "HSE06": -23.3, "methods_agree_on_the_sign": "yes among these, but there is no value in LDA", "note": "The other case's record lists a doubt on this."}, "the barrier to uniform reversal across the cation planes, in meV per formula unit": {"r²SCAN+rVV10": -1.5, "r²SCAN": -0.9, "PBEsol": -2.9, "LDA": -3.7, "HSE06": -1.5, "methods_agree_on_the_sign": "too close to tell"}, "the barrier on the lowest free path found, in meV per formula unit": {"r²SCAN+rVV10": -20.3, "r²SCAN": -21.5, "PBEsol": -17.8, "LDA": -17.9, "HSE06": -19.7, "methods_agree_on_the_sign": "yes", "note": "The two paths lead to different reversed states, by different routes, which the methods can rank differently. The two paths differ in kind, as only one has its rows in step at its top."}, "the polarisation that reverses by the tetragonal structure, in μC/cm²": {"r²SCAN+rVV10": -2.8, "r²SCAN": -3.2, "PBEsol": -2.7, "LDA": -2.1, "methods_agree_on_the_sign": "yes"}, "the polarisation that reverses across the cation planes, in μC/cm²": {"r²SCAN+rVV10": 3.6, "r²SCAN": 4.0, "PBEsol": 3.4, "LDA": 2.9, "methods_agree_on_the_sign": "yes"}}, "r²SCAN+rVV10_structure_at_the_top_by_the_tetragonal_structure": {"cell_A": [[10.506, 0.0, 0.0], [0.0, 10.147, 0.0], [0.0, 0.0, 10.16]], "fractional_positions": {"Al": "0.9934 0.9938 0.0198", "Zr": "0.9909 0.0049 0.5243; 0.0015 0.2376 0.2632; 0.0070 0.2349 0.7852; 0.9928 0.4960 0.0205; 0.9920 0.5030 0.5241; 0.0044 0.7560 0.2626; 0.0041 0.7495 0.7802; 0.2606 0.0093 0.2796; 0.2563 0.0016 0.7812; 0.2451 0.2505 0.0314; 0.2373 0.2464 0.5342; 0.2517 0.5034 0.7793; 0.2462 0.7520 0.0255; 0.2354 0.7498 0.5274; 0.4927 0.0069 0.0282; 0.4915 0.0065 0.5287; 0.5094 0.2510 0.2810; 0.5008 0.2506 0.7779; 0.4928 0.5069 0.0282; 0.4934 0.5059 0.5291; 0.5118 0.7508 0.2767; 0.5058 0.7468 0.7751; 0.7608 0.9974 0.2687; 0.7558 0.0043 0.7754; 0.7393 0.2460 0.0196; 0.7423 0.2437 0.5247; 0.7629 0.5004 0.2757; 0.7568 0.5034 0.7726; 0.7433 0.7448 0.0239; 0.7435 0.7460 0.5257", "Ta": "0.2559 0.5106 0.2839", "O": "0.1587 0.1338 0.1665; 0.1024 0.1276 0.4079; 0.1421 0.1159 0.6594; 0.0968 0.1022 0.9168; 0.0861 0.3610 0.1255; 0.1719 0.3759 0.3797; 0.0822 0.3567 0.6283; 0.1573 0.3545 0.8779; 0.1569 0.6198 0.1558; 0.1032 0.6201 0.3945; 0.1437 0.6146 0.6487; 0.1028 0.6133 0.9016; 0.0848 0.8686 0.1108; 0.1621 0.8648 0.3729; 0.0818 0.8577 0.6228; 0.1708 0.8448 0.8627; 0.4022 0.1419 0.1478; 0.3544 0.1418 0.4012; 0.3911 0.1351 0.6505; 0.3503 0.1315 0.9013; 0.3281 0.4021 0.1424; 0.4140 0.4011 0.3772; 0.3375 0.3876 0.6383; 0.4037 0.3819 0.8954; 0.4001 0.6415 0.1464; 0.3478 0.6363 0.3926; 0.3923 0.6371 0.6441; 0.3536 0.6310 0.8968; 0.3370 0.8974 0.1278; 0.4161 0.8934 0.3773; 0.3331 0.8933 0.6260; 0.4137 0.8878 0.8816; 0.6511 0.1179 0.1477; 0.6031 0.1176 0.3998; 0.6427 0.1172 0.6491; 0.5994 0.1181 0.8974; 0.5840 0.3615 0.1274; 0.6643 0.3609 0.3776; 0.5835 0.3599 0.6273; 0.6567 0.3636 0.8766; 0.6499 0.6155 0.1477; 0.6021 0.6180 0.3989; 0.6435 0.6176 0.6479; 0.6020 0.6166 0.8970; 0.5913 0.8646 0.1284; 0.6659 0.8601 0.3775; 0.5846 0.8607 0.6270; 0.6646 0.8595 0.8764; 0.9103 0.1049 0.1369; 0.8518 0.1344 0.3896; 0.8938 0.1366 0.6435; 0.8473 0.1424 0.8877; 0.8401 0.3703 0.1346; 0.9197 0.3889 0.3742; 0.8301 0.3959 0.6196; 0.9077 0.3890 0.8747; 0.9024 0.6175 0.1492; 0.8529 0.6334 0.3978; 0.8951 0.6352 0.6484; 0.8540 0.6350 0.8962; 0.8423 0.8623 0.1435; 0.9148 0.8905 0.3791; 0.8358 0.8907 0.6294; 0.9178 0.8978 0.8874"}}, "notes_on_the_results": {"doubts": ["In LDA the band with the layers changing roles settled on another way than in r²SCAN+rVV10, so its top (30.1 meV per formula unit) isn't counted as this route's barrier.", "In r²SCAN+rVV10 the band with the layers changing roles turns sharply at its highest image, which thus wasn't climbing when the band ended. So that barrier is only that image's height, and may be no saddle's."]}, "run_times": ["tighter r²SCAN+rVV10 relaxations of the phases in our DFT code, 12 runs (96 atoms): 42 to 172 s each on 8 vCPUs (AMD EPYC, Intel Xeon).", "one route's r²SCAN+rVV10 relaxations and elastic bands in our DFT code, with starts and steps from PET-MAD, 4 runs (96 atoms): 710 to 1,506 s each on 8 vCPUs (AMD EPYC, Intel Xeon).", "a search for paths with PET-MAD, and its r²SCAN+rVV10 saddles in our DFT code, 2 runs (96 atoms): 628 to 1,096 s each on 16 vCPUs (AMD EPYC 9R45, Intel Xeon).", "r²SCAN+rVV10 single points in our DFT code, with a search for lower electronic states and Bader charges (96 atoms): 563 s on 16 vCPUs (AMD EPYC).", "the phases, bands and saddle relaxed again in r²SCAN, in our DFT code, with steps from PET-MAD (96 atoms): 3,726 s on 8 vCPUs (Intel Xeon).", "tighter r²SCAN relaxations of the phases in our DFT code (96 atoms): 226 s on 8 vCPUs (AMD EPYC).", "r²SCAN single points in our DFT code, with a search for lower electronic states (96 atoms): 582 s on 16 vCPUs (AMD EPYC).", "the phases, bands and saddle relaxed again in PBEsol, in our DFT code, with steps from PET-MAD (96 atoms): 924 s on 8 vCPUs (AMD EPYC).", "tighter PBEsol relaxations of the phases in our DFT code (96 atoms): 233 s on 8 vCPUs (Intel Xeon).", "PBEsol single points in our DFT code, with a search for lower electronic states (96 atoms): 89 s on 16 vCPUs (Intel Xeon).", "the phases, bands and saddle relaxed again in LDA, in our DFT code, with steps from PET-MAD (96 atoms): 1,914 s on 8 vCPUs (AMD EPYC).", "tighter LDA relaxations of the phases in our DFT code (96 atoms): 289 s on 8 vCPUs (Intel Xeon).", "LDA single points in our DFT code, with a search for lower electronic states (96 atoms): 126 s on 16 vCPUs (AMD EPYC 9755).", "HSE06 single points in our DFT code, with a search for lower electronic states (96 atoms): 2,356 s on 16 vCPUs (Intel Xeon).", "r²SCAN+rVV10 single points in our DFT code, with a search for lower electronic states and Berry phases (96 atoms): 1,497 s on 16 vCPUs (Intel Xeon).", "r²SCAN single points in our DFT code, with a search for lower electronic states and Berry phases (96 atoms): 1,117 s on 16 vCPUs (AMD EPYC).", "PBEsol single points in our DFT code, with a search for lower electronic states and Berry phases (96 atoms): 450 s on 16 vCPUs (AMD EPYC 9755).", "LDA single points in our DFT code, with a search for lower electronic states and Berry phases (96 atoms): 431 s on 16 vCPUs (Intel Xeon).", "r²SCAN+rVV10 single points in our DFT code, with a search for lower electronic states, 3 runs (96 atoms): 162 to 177 s each on 16 vCPUs (AMD EPYC 9755, Intel Xeon).", "HSE06 single points in our DFT code, with a search for lower electronic states (96 atoms): 67 s on one H100."]}